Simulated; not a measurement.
{"title": "Selective deposition: the packing of a layer of pyridine on amorphous MoO₃ with 4.1 OH per nm² (a model of molybdenum's native oxide)", "series": [{"series": "Selective deposition: a layer of pyridine on each surface", "what_changes": "the surface"}, {"series": "Selective deposition: a layer of each inhibitor on amorphous MoO₃ with 4.1 OH per nm² (a model of molybdenum's native oxide)", "what_changes": "the inhibitor"}], "layer": "a layer of C₅H₄N and H from pyridine, held by C–O bonds", "equation": "pyridine → C₅H₄N* + H*", "notation": "A star marks what is bound to the surface. The bonds to the face that are named or listed are only those of each molecule's largest fragment.", "method": {"slab": "The slab is a free film of fixed area, which a learned potential quenched from the melt, gave three split water molecules on top, and annealed. r²SCAN+rVV10 then relaxed it, and found no lower form in three anneals of 2 ps from 600 K. Its lower part is held, and its back is bare. For this record DFT relaxed all but the 43 held atoms of the slab's 105 (Mo₂₄H₆O₇₅), in a periodic cell of 13.00 by 13.00 Å at 120° (1.46 nm²) that is 30 Å high.", "dft": "Plane-wave PAW DFT, with a cutoff of 540 eV (around which the plane waves fade out), the Γ point alone, Gaussian smearing of 0.01 eV and a dipole correction. Each gas is one molecule in a box, at the same cutoff. Structures were converged on r²SCAN+rVV10's own forces, nearly always to 0.04 eV/Å, and to 0.1 unless a doubt says otherwise, by our optimiser, in which a learned potential only chooses the next point. Each energy is then a single point with a search for lower electronic states, magnetic ones included. The values in HSE06-D3(BJ), optB88-vdW and rev-vdW-DF2 are such single points on r²SCAN+rVV10's structures, and not those methods' own minima or saddles.", "form": "Its form is the product of a first reaction on the clean face: scission of one of its C–H bonds. Our rule on r²SCAN+rVV10's rates picked it as the likeliest to last, of the forms that were calculated.", "search": "Molecules were added one at a time, from 333 starts in all, which the potential PET-MAD (PET-MAD-S 1.6, learned from r²SCAN without spin), with D3(BJ) added, relaxed and ranked. In that search each took the lowest site that was left, and the earlier ones kept theirs, though DFT may have preferred other sites at each coverage. The best were also annealed from 450 K with a second learned potential. At each listed coverage DFT took a few steps from the best few of each search, and relaxed the lowest. A lower packing may exist.", "lower_forms": "In r²SCAN+rVV10, the search for a precursor's reactions on this layer found the layer with a hole 0.11 eV lower. DFT relaxed each such form, in which molecules or protons have moved. The energies below are the lowest forms', but the structures, their other properties and the run times are the first search's."}, "known_errors": ["This method's transition states missed our check against measurements: r²SCAN+rVV10 put 18 of 19, mostly of small molecules on silicon and metals, lower against the gas than experiments do, and was off by 0.38 eV on average (76% of their mean size, or 3.7 decades in a rate at 250 °C), and rev-vdW-DF2 by 0.30 eV (59%). A second check judged r²SCAN+rVV10's mean errors by pass marks that we fixed beforehand. Its measurements are mostly of small molecules, and its desorptions mostly of weakly bound ones, near 200 K. The 55 free-energy barriers to desorption from metals were 22% off, mostly too high, which passes, but is no better than guessing one value for all (rev-vdW-DF2 was 30% off, mostly too low, and misses). Without Au and Ag r²SCAN+rVV10's error is 32%, which would miss. The 31 on bare oxides and graphite were 18% off, which passes (rev-vdW-DF2 was 29% off, and misses). The 20 prefactors of desorption were 1.5 decades off, mostly too high, which only just passes, but is no better than guessing one value for all. The 16 free-energy barriers to a first reaction on metals were 26% off, mostly too low, which misses (rev-vdW-DF2 was 26% off, mostly too low, and misses). The 14 free-energy barriers to a layer's decomposition on metals were 51% off, mostly too high, which misses, and is no better than guessing one value for all (rev-vdW-DF2 was 50% off, and misses). The worst was four times too high, in a perfect layer that left its fragments no free site, and 3 more layers gave no value. The 10 chances that a precursor reacts at a collision were 4.2 decades off, too high in 8, which misses, and is no better than guessing one value for all (rev-vdW-DF2 was 4.0 decades off, too high in 8, and misses). About half of those references are our estimates from the dose that saturates a face, whereas the calculation is for its best site. The 12 chances that H₂ or CH₄ reacts at a collision with a metal were 1.6 decades off, too high in 12, which passes (rev-vdW-DF2 was 1.0 decades off, too high in 10, and passes). The 43 full layers' densities were 27% off, which misses. On metals the outcome was right for 42 of 43 molecules that react on heating, and 18 of 27 that leave whole, which misses. Another 5 of its slowest cases hadn't ended. No rate was checked for a precursor of Mo, Ru or Hf, on a native oxide, or for any precursor on a layer.", "Of 30 random early layers that were searched again, twice as hard and from another seed, 28 (nine on conductors) were compared in r²SCAN+rVV10, as the other two had since been given another form. The full layer's count changed in 10 (36%), by one molecule in seven and by two in three, so its density is rough. At the same coverage the mean energy of adding moved by 0.05 eV on average (4% of its mean size), either way. The first molecule's moved by over 0.1 eV in five, and by 0.69 eV (32%) at most.", "This is one patch of 1.5 nm² of one glass, whose sites differ from each other and from other patches'. It has a hollow about 5 Å deep. All of its Mo is Mo(VI), where a real native oxide has lower oxides and the metal beneath it, which can take or give electrons.", "Every molecule takes one form, that of the first on the clean face, and counts only if it lies about as close to the face as that. Later reactions, such as further bonds to the face or cross-links, are left out, as are the barriers to adding each molecule. The cell holds a whole number of molecules, so the density comes in steps of 0.68 per nm². A real layer has disorder and gaps that so small a cell can't show.", "Energies are electronic ones, extrapolated to no smearing, with no zero-point, thermal or entropy terms and no spin–orbit coupling. They hold for this slab and coverage, and the slab's size wasn't varied for this case.", "These are calculated steps on ideal slabs, and no forecast of whether or where a film grows, even where the methods agree. A rule that we built on such steps called 22 of 50 published cases of selective deposition rightly (44%), where always saying “no selectivity” gets 25."], "doubts": ["Some of these results are doubtful; see the notes after them."], "coverages": {"about": "An energy of adding is the equation's, for each molecule that was added since the row before, and is negative where that is favourable. Heights are those of each molecule's top atom above the clean face's four highest heavy atoms. The hidden share and the widest opening (a circle's diameter) are of the molecules' van der Waals spheres, seen from straight above. The spacing is the mean distance to the nearest molecule's foot. Charges are Bader's, for each molecule's largest fragment. All but the energies are r²SCAN+rVV10's.", "in_order": [{"molecules": 0, "per_nm2": 0.0, "protons_on_the_face": {"O–H": 6}, "dipole_e_Å": 0.27, "levels_from_the_vacuum_eV": {"highest_filled": -8.36, "lowest_empty": -6.07}}, {"molecules": 1, "per_nm2": 0.7, "energy_of_adding_eV": {"r²SCAN+rVV10": -1.85, "rev-vdW-DF2": -1.65, "optB88-vdW": -1.77, "HSE06-D3(BJ)": -2.21}, "bonds_to_the_face": {"C–O": {"for_each_molecule": 1.0, "mean_Å": 1.29}}, "hydrogen_bonds": {"its N–H to the face's O": {"for_each_molecule": 1.0, "mean_Å": 1.85}}, "formulas_after_protons_moved": {"C₅H₅N": 1}, "heights_Å": [2.5], "spacing_Å": 13.0, "hidden_share": 0.16, "widest_opening_Å": 9.6, "charge_e": 1.45, "protons_on_the_face": {"O–H": 6}, "dipole_e_Å": 1.15, "cell's_moment_muB": 0.0, "levels_from_the_vacuum_eV": {"highest_filled": -5.42, "lowest_empty": -4.85}}, {"molecules": 2, "per_nm2": 1.4, "bonds_to_the_face": {"C–O": {"for_each_molecule": 1.0, "mean_Å": 1.28}}, "hydrogen_bonds": {"its N–H to the face's O": {"for_each_molecule": 1.0, "mean_Å": 1.98}}, "formulas_after_protons_moved": {"C₅H₅N": 2}, "heights_Å": [2.5, 3.4], "spacing_Å": 6.5, "hidden_share": 0.35, "widest_opening_Å": 8.5, "charge_e": 1.39, "protons_on_the_face": {"O–H": 6}, "dipole_e_Å": 1.99, "cell's_moment_muB": 0.0, "levels_from_the_vacuum_eV": {"highest_filled": -4.22, "lowest_empty": -3.83}}, {"molecules": 3, "per_nm2": 2.0, "is": "the full layer", "bonds_to_the_face": {"C–O": {"for_each_molecule": 1.0, "mean_Å": 1.28}}, "hydrogen_bonds": {"its N–H to the face's O": {"for_each_molecule": 1.0, "mean_Å": 1.73}}, "formulas_after_protons_moved": {"C₅H₅N": 3}, "heights_Å": [0.4, 2.7, 3.2], "spacing_Å": 4.2, "hidden_share": 0.52, "widest_opening_Å": 6.6, "charge_e": 1.38, "protons_on_the_face": {"O–H": 6}, "dipole_e_Å": 2.38, "cell's_moment_muB": 0.0, "levels_from_the_vacuum_eV": {"highest_filled": -3.63, "lowest_empty": -3.21}}, {"molecules": 4, "per_nm2": 2.7, "is": "one more than the full layer", "bonds_to_the_face": {"C–O": {"for_each_molecule": 1.0, "mean_Å": 1.27}}, "hydrogen_bonds": {"its N–H to the face's O": {"for_each_molecule": 1.0, "mean_Å": 1.93}}, "formulas_after_protons_moved": {"C₅H₅N": 4}, "heights_Å": [2.1, 2.6, 3.0, 4.3], "spacing_Å": 3.7, "hidden_share": 0.61, "widest_opening_Å": 4.5, "charge_e": 1.34, "protons_on_the_face": {"O–H": 6}, "dipole_e_Å": 2.98, "cell's_moment_muB": 0.0, "levels_from_the_vacuum_eV": {"highest_filled": -2.64, "lowest_empty": -2.42}}]}, "full_layer": {"criterion": "By our own criterion the layer is full once further molecules would each gain over 1.0 eV less than the first, on average. That includes 0.5 eV, as its first molecule lies deeper than in the separate calculation on the clean face. The rest is the least limit that we use.", "molecules": 3, "per_nm2": 2.0, "count_by_each_method_among_the_listed_coverages": {"r²SCAN+rVV10": 3, "rev-vdW-DF2": 2, "optB88-vdW": 2, "HSE06-D3(BJ)": 3}}, "values": [{"quantity": "the energy of adding the first molecule", "eV": {"r²SCAN+rVV10": -1.85, "rev-vdW-DF2": -1.65, "optB88-vdW": -1.77, "HSE06-D3(BJ)": -2.21}, "agreement": "The slab's 4 methods with dispersion agree on the sign, and span 0.56 eV, or 30% of r²SCAN+rVV10's value."}, {"quantity": "the mean energy of adding a molecule, up to the full layer", "eV": {"r²SCAN+rVV10": -1.36, "rev-vdW-DF2": -1.01, "optB88-vdW": -1.17, "HSE06-D3(BJ)": -1.77}, "agreement": "The slab's 4 methods with dispersion agree on the sign, and span 0.76 eV, or 56% of r²SCAN+rVV10's value."}], "notes": ["HSE06-D3(BJ)'s values are less sure, since the program warned of the clean slab, the cell with 1 molecule, the cell with 2 molecules, the cell with 3 molecules, the cell with 4 molecules and the layer with a hole (dispersion reference change)."], "structure": {"about": "The full layer as r²SCAN+rVV10 relaxed it, in Å, without the hydrogens on carbon. The vacuum lies along +z.", "cell_in_the_plane": [[13.0, 0.0], [-6.5, 11.26]], "molecules": ["C 5.91 1.33 18.62; C 6.97 0.75 19.34; C 7.93 0.08 18.63; N 7.84 -0.04 17.30; C 6.80 0.47 16.57; C 5.82 1.21 17.26; H 8.62 -0.47 16.72", "C 3.39 4.52 17.72; C 3.02 5.86 17.55; C 1.81 6.13 16.96; N 1.01 5.11 16.58; C 1.34 3.80 16.68; C 2.58 3.50 17.29; H 0.13 5.30 16.08", "C 11.65 2.90 20.15; C 13.04 2.77 20.27; C 13.67 1.81 19.53; N 12.95 1.00 18.72; C 11.60 1.10 18.56; C 10.94 2.08 19.32; H 6.93 11.57 18.12"], "atoms_of_the_face_that_they_are_bonded_to": "O 6.82 0.20 15.32; O 0.54 2.89 16.25; O 10.99 0.32 17.74"}, "notes_on_the_results": {"doubts": ["No path was found to this form, so the layer may not form.", "The layer that we call full hides 52% of the face, not counting the face's own groups, and has an opening 6.6 Å wide. One more molecule can be added, and only our criterion on its energy stops the layer there.", "A proton moved as the first molecule relaxed, so that its energy is that of C₅H₅N, and not quite its equation's.", "Its first molecule's energy is -1.85 eV in r²SCAN+rVV10, where the separate calculation of its reactions on the clean face gave -1.05, at another site or in another pose or cell.", "The relaxation of the cell with 3 molecules stopped with a force of 0.23 eV/Å.", "The program warned of the cell with 3 molecules (changed order).", "The program warned of the cell with 4 molecules (changed order, unconfirmed state).", "The program warned of the layer with a hole (changed order).", "D3's coefficients for Mo switch near these structures, by a step of about 0.18 eV for each such atom, so HSE06-D3(BJ)'s values are less sure."]}, "run_times": ["search for a layer's packing with the learned potential PET-MAD and D3(BJ), 4 runs (116 to 149 atoms): 398 to 697 s each on 32 vCPUs (AMD EPYC, Intel Xeon).", "r²SCAN+rVV10 relaxation, with the learned potential PET-MAD choosing the steps, 24 runs (105 to 149 atoms): 28 to 3,025 s each on 16 vCPUs (AMD EPYC, Intel Xeon).", "r²SCAN+rVV10 single point, with a search for lower electronic states, 12 runs (105 to 149 atoms): 184 to 1,688 s each on 16 vCPUs (AMD EPYC, Intel Xeon).", "anneals by molecular dynamics, and relaxations with a learned potential, and not DFT, 4 runs (116 to 149 atoms): 72 to 175 s each on one shared H100.", "r²SCAN+rVV10 start of a relaxation, with the learned potential PET-MAD choosing the steps, 20 runs (116 to 149 atoms): 101 to 547 s each on 16 vCPUs (AMD EPYC, Intel Xeon).", "r²SCAN+rVV10 relaxation of a molecule in the DFT code, with the learned potential PET-MAD choosing the steps (11 atoms): 25 s on 8 vCPUs (AMD EPYC).", "r²SCAN+rVV10 single point of a molecule in the DFT code, with a search for lower electronic states (11 atoms): 41 s on 8 vCPUs (AMD EPYC).", "search for a layer's weakest molecule with the learned potential PET-MAD and D3(BJ) (138 atoms): 86 s on 16 vCPUs (Intel Xeon).", "rev-vdW-DF2 single point, with a search for lower electronic states, 6 runs (105 to 149 atoms): 62 to 345 s each on 16 vCPUs (AMD EPYC, Intel Xeon).", "optB88-vdW single point, with a search for lower electronic states, 6 runs (105 to 149 atoms): 92 to 787 s each on 16 vCPUs (AMD EPYC, Intel Xeon).", "HSE06-D3(BJ) single point, with a search for lower electronic states (105 atoms): 25 s on one H200.", "HSE06-D3(BJ) single point, with a search for lower electronic states, 5 runs (116 to 149 atoms): 407 to 4,721 s each on 16 vCPUs (AMD EPYC, Intel Xeon).", "rev-vdW-DF2 single point of a molecule in the DFT code, with a search for lower electronic states (11 atoms): 12 s on 8 vCPUs (AMD EPYC).", "optB88-vdW single point of a molecule in the DFT code, with a search for lower electronic states (11 atoms): 18 s on 8 vCPUs (AMD EPYC).", "HSE06-D3(BJ) single point of a molecule in the DFT code, with a search for lower electronic states (11 atoms): 22 s on 8 vCPUs (AMD EPYC)."]}